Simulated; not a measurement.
{"formula": "La2MgO4", "space_group": "Cmce", "property": "orbital make-up of the electronic states", "method": {"name": "r²SCAN, with Löwdin's projections of the states", "program": "our DFT code", "known_error": "In our tests on 61 crystals, our DFT code and VASP agreed within 0.05 eV on a centre and 1 point on a share nine times in ten, but another choice of orbitals often changes a share by 10 to 60% of itself, and typically moves a centre by 0.1 eV, or by 0.3 for an early metal's d and 0.7 for a metal's p."}, "notes": ["Our DFT code projects the states on free atoms' orbitals, made orthogonal by Löwdin's method, and our own script averages over energy, so counts and shares are approximate.", "A shell's centre is the mean energy of the middle 80% of its filled states, over all its element's atoms, and its marks are the means around their 10% and 90% points. Its count includes its share of the bonds, so a formally empty shell has one too.", "What a shell has below the lowest energy that is counted, as in the 2s bands of N, O and F, is left out, so its count can be short.", "Energies are from the valence-band top, and states are counted down to −12 eV. A shell may have gaps between its marks, so its centre is a mean and needn't be a level. Weight in a distant band can pull a mark far out, and the centre too.", "The shares of the highest filled and the lowest empty state are means over any states that are degenerate with them. Those within 0.3 eV can differ, since a flatter band nearby can outweigh that state.", "The rest of the states lies in shells that aren't named, such as most elements' outer s, or in no orbital, as between the atoms. Most metals' empty p shells aren't projected on, so their neighbours' counts and shares take in part of that weight.", "The d shell of La is wide enough to take in part of the neighbours' states, so its weight in the filled states can be too high.", "The f shell of La is empty in the free atom, so its count is mixed in from other states, and its weight in the filled states depends much on the projection.", "r²SCAN puts the empty f levels of La too low, so their share of the lowest empty states can be too high.", "The remaining notes are on the crystal's structure and ground state.", "The gap in r²SCAN is typically 20 to 30% too narrow, by our tests."], "structure": {"cell": {"a": 5.51, "b": 12.469, "c": 5.601}, "sites": [["La", "8f", 0, 0.1375, 0.4891], ["Mg", "4a", 0, 0, 0], ["O", "8e", 0.25, 0.4861, 0.25], ["O", "8f", 0, 0.1776, 0.0559]], "relaxed_in": "r²SCAN", "starting_structure": "a calculated one from the Alexandria database"}, "values": {"filled_shells": {"La 5d": {"electrons_per_atom": 1.2, "centre_eV": -2.04, "lower_mark_eV": -3.1, "upper_mark_eV": -1.0}, "La 4f": {"electrons_per_atom": 0.2, "centre_eV": -1.27, "lower_mark_eV": -2.6, "upper_mark_eV": -0.4}, "O 2p": {"electrons_per_atom": 5.0, "centre_eV": -1.51, "lower_mark_eV": -2.9, "upper_mark_eV": -0.4}}, "shares_within_0.3_eV_of_the_valence_band_top_percent": {"O 2p": 92, "La 5d": 2, "La 4f": 2, "the rest": 3}, "shares_within_0.3_eV_of_the_conduction_band_bottom_percent": {"La 5d": 65, "La 4f": 24, "O 2p": 7, "the rest": 5}, "shares_of_the_highest_filled_state_percent": {"O 2p": 95, "La 4f": 2, "La 5d": 1, "the rest": 3}, "shares_of_the_lowest_empty_state_percent": {"La 5d": 69, "La 4f": 18, "O 2p": 8, "the rest": 5}}, "ground_state": {"method": "r²SCAN", "program": "our DFT code", "energy_above_hull_meV_per_atom": 35, "magnetic_order": "none"}, "run_times": {"this_property": ["Our DFT code, r²SCAN single point with density of states (14 atoms, 5×5×5 k-mesh, 1,210-point k-mesh for the density of states): 16 s on 16 vCPUs (AMD EPYC)."]}}